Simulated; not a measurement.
{"formula": "Na2CoU2(C2O4)6·4H2O", "space_group": "P-1", "property": "electric field gradients and quadrupole couplings", "method": {"name": "r²SCAN+U (U = 2.3 eV on Co and 1 eV on uranium)", "program": "dft", "known_error": "In our tests on 74 crystals, none a known magnet or with a U, 83 quadrupole couplings lay typically 10% from the measured ones, but small ones can be far off, and in four salts with nearly degenerate d orbitals Fe's Mössbauer splittings were mostly 1.6 to 3 times too large."}, "notes": ["The gradients are for atoms at rest. Vzz is the tensor's principal value of largest size. A coupling is the size of eQVzz/h, for the isotope's tabulated quadrupole moment Q (Stone, IAEA, INDC(NDS)-0833, 2021). A site's number counts its element's sites in the structure's order.", "Spin–orbit coupling is left out, which can move the gradients at and beside U. In our tests it moved some heavy elements' by next to nothing, and Bi's in Bi₂Se₃ by over half.", "The gradients are those of the magnetic state, whose order, uneven filling of the orbitals or slight distortion can give a site a gradient or an asymmetry that the structure's symmetry forbids. Where it makes a site's atoms differ, the largest is given. An NQR line leaves out the hyperfine field of that order, which would split it.", "Our tests had no ²H. Where water or a CH₃, NH₃ or NH₄ group turns, a measured coupling is an average, and can be far smaller.", "The remaining notes are on the crystal's structure and ground state.", "The ground state's moments on uranium are the spins alone, without the orbital moments that spin–orbit coupling brings. The real moments on uranium, and their order, may be quite different, or they may vanish.", "In our tests on oxides, the gap in r²SCAN with a U missed measured ones by 0.5 eV on average, and was about as often too wide as too narrow.", "With spin–orbit coupling a gap in r²SCAN+U is usually too narrow, so it needn't be nearer the real one than the gap without.", "r²SCAN+U can choose the wrong magnetic order, or give one to a crystal that really has none."], "caution": "Some of these results are doubtful; see the notes after them.", "values": {"sites": {"Na": {"Vzz_1e21_V_per_m2": 1.07, "asymmetry": 0.71, "Vzz_axis": "at 64° to its shortest bond (to O)", "isotope": "23Na", "quadrupole_coupling_size_MHz": 2.68, "highest_NQR_line_MHz": 1.45}, "Co": {"Vzz_1e21_V_per_m2": -10.6, "asymmetry": 0.95, "isotope": "59Co", "quadrupole_coupling_size_MHz": 108, "highest_NQR_line_MHz": 20.9}, "U": {"Vzz_1e21_V_per_m2": null}, "H1": {"Vzz_1e21_V_per_m2": 3.98, "asymmetry": 0.12, "isotope": "2H", "quadrupole_coupling_size_MHz": 0.275, "highest_NQR_line_MHz": 0.214}, "H2": {"Vzz_1e21_V_per_m2": 3.37, "asymmetry": 0.13, "isotope": "2H", "quadrupole_coupling_size_MHz": 0.233, "highest_NQR_line_MHz": 0.182}, "H3": {"Vzz_1e21_V_per_m2": 3.44, "asymmetry": 0.09, "isotope": "2H", "quadrupole_coupling_size_MHz": 0.238, "highest_NQR_line_MHz": 0.184}, "H4": {"Vzz_1e21_V_per_m2": 3.21, "asymmetry": 0.11, "isotope": "2H", "quadrupole_coupling_size_MHz": 0.222, "highest_NQR_line_MHz": 0.173}, "C1": {"Vzz_1e21_V_per_m2": 3.62, "asymmetry": 0.31}, "C2": {"Vzz_1e21_V_per_m2": 3.83, "asymmetry": 0.38}, "C3": {"Vzz_1e21_V_per_m2": 3.61, "asymmetry": 0.44}, "C4": {"Vzz_1e21_V_per_m2": 3.64, "asymmetry": 0.27}, "C5": {"Vzz_1e21_V_per_m2": 3.55, "asymmetry": 0.5}, "C6": {"Vzz_1e21_V_per_m2": 3.64, "asymmetry": 0.32}, "O1": {"Vzz_1e21_V_per_m2": -11.0, "asymmetry": 0.67, "isotope": "17O", "quadrupole_coupling_size_MHz": 6.8, "highest_NQR_line_MHz": 1.9}, "O2": {"Vzz_1e21_V_per_m2": -11.4, "asymmetry": 0.58, "isotope": "17O", "quadrupole_coupling_size_MHz": 7.06, "highest_NQR_line_MHz": 2.0}, "O3": {"Vzz_1e21_V_per_m2": -10.6, "asymmetry": 0.82, "isotope": "17O", "quadrupole_coupling_size_MHz": 6.55, "highest_NQR_line_MHz": 1.78}, "O4": {"Vzz_1e21_V_per_m2": -12.1, "asymmetry": 0.5, "isotope": "17O", "quadrupole_coupling_size_MHz": 7.46, "highest_NQR_line_MHz": 2.14}, "O5": {"Vzz_1e21_V_per_m2": -11.2, "asymmetry": 0.6, "isotope": "17O", "quadrupole_coupling_size_MHz": 6.94, "highest_NQR_line_MHz": 1.96}, "O6": {"Vzz_1e21_V_per_m2": -14.1, "asymmetry": 0.7, "isotope": "17O", "quadrupole_coupling_size_MHz": 8.74, "highest_NQR_line_MHz": 2.43}, "O7": {"Vzz_1e21_V_per_m2": -10.9, "asymmetry": 0.86, "isotope": "17O", "quadrupole_coupling_size_MHz": 6.76, "highest_NQR_line_MHz": 1.83}, "O8": {"Vzz_1e21_V_per_m2": -12.3, "asymmetry": 0.8, "isotope": "17O", "quadrupole_coupling_size_MHz": 7.59, "highest_NQR_line_MHz": 2.08}, "O9": {"Vzz_1e21_V_per_m2": 10.3, "asymmetry": 0.94, "isotope": "17O", "quadrupole_coupling_size_MHz": 6.4, "highest_NQR_line_MHz": 1.71}, "O10": {"Vzz_1e21_V_per_m2": -10.8, "asymmetry": 0.73, "isotope": "17O", "quadrupole_coupling_size_MHz": 6.66, "highest_NQR_line_MHz": 1.84}, "O11": {"Vzz_1e21_V_per_m2": -13.8, "asymmetry": 0.14, "isotope": "17O", "quadrupole_coupling_size_MHz": 8.56, "highest_NQR_line_MHz": 2.56}, "O12": {"Vzz_1e21_V_per_m2": -10.7, "asymmetry": 0.83, "isotope": "17O", "quadrupole_coupling_size_MHz": 6.6, "highest_NQR_line_MHz": 1.79}, "O13": {"Vzz_1e21_V_per_m2": -11.7, "asymmetry": 0.52, "isotope": "17O", "quadrupole_coupling_size_MHz": 7.21, "highest_NQR_line_MHz": 2.06}, "O14": {"Vzz_1e21_V_per_m2": -10.8, "asymmetry": 0.74, "isotope": "17O", "quadrupole_coupling_size_MHz": 6.66, "highest_NQR_line_MHz": 1.84}}}, "structure": {"cell": {"a": 6.458, "b": 7.827, "c": 12.785, "alpha": 76.56, "beta": 85.22, "gamma": 68.55}, "sites": [["Na", "2i", 0.2537, 0.8292, 0.2876], ["Co", "1a", 0, 0, 0], ["U", "2i", 0.2644, 0.3327, 0.3029], ["H", "2i", 0.1484, 0.1998, 0.8294], ["H", "2i", 0.2523, 0.989, 0.8186], ["H", "2i", 0.3205, 0.0512, 0.097], ["H", "2i", 0.4188, 0.8456, 0.0754], ["C", "2i", 0.0253, 0.5905, 0.4787], ["C", "2i", 0.1885, 0.7591, 0.7272], ["C", "2i", 0.1963, 0.589, 0.0597], ["C", "2i", 0.282, 0.5528, 0.7197], ["C", "2i", 0.3079, 0.3869, 0.0414], ["C", "2i", 0.4724, 0.9306, 0.4751], ["O", "2i", 0.0188, 0.1629, 0.2709], ["O", "2i", 0.0443, 0.2847, 0.4682], ["O", "2i", 0.1349, 0.5977, 0.3927], ["O", "2i", 0.1346, 0.7237, 0.9814], ["O", "2i", 0.1449, 0.4732, 0.7228], ["O", "2i", 0.1996, 0.071, 0.8702], ["O", "2i", 0.1757, 0.5992, 0.1577], ["O", "2i", 0.2848, 0.9391, 0.099], ["O", "2i", 0.3277, 0.2605, 0.1284], ["O", "2i", 0.3283, 0.8343, 0.7319], ["O", "2i", 0.3683, 0.3593, 0.9513], ["O", "2i", 0.3875, 0.9947, 0.3822], ["O", "2i", 0.4861, 0.2324, 0.4708], ["O", "2i", 0.4892, 0.4806, 0.7114]], "relaxed_in": "r²SCAN+U (U = 2.3 eV on Co and 1 eV on uranium)", "starting_structure": "a measured one from the Crystallography Open Database"}, "ground_state": {"method": "r²SCAN+U", "program": "dft", "energy_above_hull_meV_per_atom": 46, "magnetic_order": "ferromagnetic", "kind_of_order_is_decided_in_this_method": false}, "notes_on_the_results": {"notes": ["In 10²¹ V/m², Vzz comes out as +14.5 (asymmetry 0.26) at U. That isn't given as a value, since the f shell may be partly filled, and this calculation can't be relied on for which of its orbitals are filled.", "Where the asymmetry is near 1, Vzz's sign and axis say little.", "The remaining notes are on the crystal's structure and ground state.", "The magnetic order is undecided, since the lowest states are too close to rank with confidence.", "The gap depends on the order: in r²SCAN+U and on the same k-points, another state, with opposed spins and no net moment, has a gap that is 0.09 eV wider.", "The electrons with a U may settle in several states, and this is the lowest that a search found in this cell.", "The ground state's band edges weren't searched for again with spin–orbit coupling, so its gap with that may be too wide."]}, "run_times": {"this_property": ["r²SCAN+U single point with electric field gradients (53 atoms, 90 k-points, spin-polarised): 3.8 min on 16 vCPUs (AMD EPYC)."]}}